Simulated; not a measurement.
{"formula": "Ni5Pt6Ga", "space_group": "Immm", "property": "Bader charges", "method": {"name": "r²SCAN, with Bader's analysis of the density", "program": "our DFT code", "known_error": "In our tests on over 100 crystals, our DFT code's and VASP's mean charges of an element differed by 0.01 e in the median, and by about 0.3 e at most, in perchlorates, where our DFT code's match a calculation with all the electrons."}, "notes": ["Sites are numbered by element in the order of the structure's list, and are given only where an element's atoms differ by 0.05 e or more.", "A Bader charge is not an oxidation state: in a salt it's usually smaller, and in an alloy it also counts how the atoms share the space.", "Our own script averages the atoms' charges, and gives any maximum of the density on a bond between two like atoms of a non-metal or metalloid to those atoms.", "Electrons between the atoms, as in an electride, count as an atom's unless the density has a maximum there.", "The values leave out spin–orbit coupling.", "The remaining notes are on the crystal's structure and ground state.", "r²SCAN can give a metal moments that are too large, or that the real one lacks, and can choose the wrong order."], "structure": {"cell": {"a": 3.879, "b": 7.114, "c": 11.605}, "sites": [["Ni", "2a", 0, 0, 0], ["Ni", "4i", 0, 0, 0.3307], ["Ni", "4j", 0.5, 0, 0.1666], ["Pt", "4h", 0, 0.2529, 0.5], ["Pt", "8l", 0, 0.2494, 0.1675], ["Ga", "2d", 0.5, 0, 0.5]], "relaxed_in": "r²SCAN", "starting_structure": "a calculated one from the Alexandria database"}, "values": {"mean_charges_e": {"Ni": 0.42, "Pt": -0.5, "Ga": 0.9}, "charges_of_unlike_sites_e": {"Ni1": 0.46, "Ni2": 0.41, "Ni3": 0.42, "Pt1": -0.54, "Pt2": -0.49}, "mean_basin_volumes_Å3": {"Ni": 9.9, "Pt": 16.7, "Ga": 10.1}}, "ground_state": {"method": "r²SCAN", "program": "our DFT code", "energy_above_hull_meV_per_atom": 7, "magnetic_order": "ferromagnetic"}, "repeats": [{"of": "Bader's analysis", "report": ["The program critic2 divided VASP's r²SCAN density of our DFT code's structure among the atoms by Bader's method.", "Bader charges, in e, as each element's mean: Ni +0.43, Pt −0.51 and Ga +0.90.", "Where an element's atoms differ, their charges by site are: Ni1 +0.47, Ni2 +0.41, Ni3 +0.43, Pt1 −0.54 and Pt2 −0.49."]}], "run_times": {"this_property": ["Our DFT code, r²SCAN single point with Bader charges (12 atoms, 540 k-points, spin-polarised): 86 s on 16 vCPUs (Intel Xeon)."]}}